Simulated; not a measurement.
{"series": "Defects between the atoms in BeO, at a charge of −1, as scatterers of heat", "what_changes": "the guest", "about": "These values are gathered from the members' own records, and the series may have further members that aren't given here. A pair of members is compared in the methods that have both. The methods disagree on it if two put it in opposite orders, each by more than any stated margin, and it's otherwise too close to tell if one is within that margin. Signs are counted likewise. A percentage is null where the mean size is within the margin. Agreement between methods doesn't show that they're right.", "quantities": [{"quantity": "the thermal resistivity that 1e20 defects per cm³ add at 300 K, in m K/kW", "methods_and_checks": ["Each value is from VASP's force constants in that method, our T-matrix for one defect, and phono3py's Boltzmann equation, with our own sum over the three lowest branches. HSE06 and PBEsol take part of their force constants from r²SCAN, so the three aren't independent. Scattering by free carriers is left out, and for dopants that give them the measured added resistivity is typically four times r²SCAN's. For other impurities r²SCAN's is typically off by a factor of 1.6, either way. Both missed our pass mark of 1.5. Defects nearly always lower the conductivity, so the tally of signs says little here."], "members": [{"member": "H", "r²SCAN": 2.54, "HSE06": 2.28, "PBEsol": 2.16}, {"member": "N", "r²SCAN": 3.83, "HSE06": 3.64, "PBEsol": 3.55}, {"member": "F", "r²SCAN": 4.55, "HSE06": 4.24, "PBEsol": 4.13}], "agreement": {"all methods": {"on_each_member's_sign": {"agree": 3, "disagree": 0}, "on_each_pair's_order": {"agree": 3, "disagree": 0}}, "HSE06 against r²SCAN": {"on_each_member's_sign": {"agree": 3, "disagree": 0}, "on_each_pair's_order": {"agree": 3, "disagree": 0}, "mean_difference": -0.253, "mean_absolute_difference_as_percent_of_the_mean_size": 7.0, "mean_absolute_difference_in_changes_between_members_as_percent_of_their_mean_size": 6.0}, "PBEsol against r²SCAN": {"on_each_member's_sign": {"agree": 3, "disagree": 0}, "on_each_pair's_order": {"agree": 3, "disagree": 0}, "mean_difference": -0.36, "mean_absolute_difference_as_percent_of_the_mean_size": 9.9, "mean_absolute_difference_in_changes_between_members_as_percent_of_their_mean_size": 7.0}}}, {"quantity": "the fall in the conductivity, as a mean over directions, at 300 K with 1e20 defects per cm³, in per cent", "methods_and_checks": ["Each value is from VASP's force constants in that method, our T-matrix for one defect, and phono3py's Boltzmann equation, with our own sum over the three lowest branches. HSE06 and PBEsol take part of their force constants from r²SCAN, so the three aren't independent. Scattering by free carriers is left out, and for dopants that give them the measured added resistivity is typically four times r²SCAN's. For other impurities r²SCAN's is typically off by a factor of 1.6, either way. Both missed our pass mark of 1.5. Defects nearly always lower the conductivity, so the tally of signs says little here."], "members": [{"member": "H", "r²SCAN": 46.9, "HSE06": 46.3, "PBEsol": 44.2}, {"member": "N", "r²SCAN": 57.2, "HSE06": 57.9, "PBEsol": 56.5}, {"member": "F", "r²SCAN": 61.3, "HSE06": 61.5, "PBEsol": 60.2}], "agreement": {"margin": 1.0, "all methods": {"on_each_member's_sign": {"agree": 3, "disagree": 0}, "on_each_pair's_order": {"agree": 3, "disagree": 0}}, "HSE06 against r²SCAN": {"on_each_member's_sign": {"agree": 3, "disagree": 0}, "on_each_pair's_order": {"agree": 3, "disagree": 0}, "mean_difference": 0.1, "mean_absolute_difference_as_percent_of_the_mean_size": 0.9, "mean_absolute_difference_in_changes_between_members_as_percent_of_their_mean_size": 9.0}, "PBEsol against r²SCAN": {"on_each_member's_sign": {"agree": 3, "disagree": 0}, "on_each_pair's_order": {"agree": 3, "disagree": 0}, "mean_difference": -1.5, "mean_absolute_difference_as_percent_of_the_mean_size": 2.7, "mean_absolute_difference_in_changes_between_members_as_percent_of_their_mean_size": 13.9}}}]}